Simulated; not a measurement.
{"title": "A matched pair for the selective deposition of Ru: Ru(tmm)(CO)₃, with APTES as the inhibitor, on Ru(0001) and on SiO₂", "precursor": "Ru(tmm)(CO)₃ [tricarbonyl(trimethylenemethane)ruthenium]", "inhibitor": "APTES [(3-aminopropyl)triethoxysilane]", "series": ["Selective deposition: Ru(tmm)(CO)₃ [tricarbonyl(trimethylenemethane)ruthenium], after each inhibitor, on two surfaces. The first is bare Ru(0001), and the second is amorphous SiO₂ with 4.1 OH per nm²"], "method": "Plane-wave PAW DFT, on periodic slabs. Learned potentials quenched any glass and proposed the poses and paths, and r²SCAN+rVV10 refined the lowest, so it gives the structures, bond lengths and charges. The other functionals' energies are single points on those structures, with hybrids only where the slab has a gap. A lower pose or path may exist, and only a few sorts of first reaction were searched. On a layer those were up to three sorts at what is left of the surface, and one attack on the inhibitor.", "known_errors": "Such calculations failed our test of whether they predict a measured selectivity. A kinetic rule, which we fixed beforehand, turned their energies into a call of growth on one surface, on the other, or with no selectivity. It was right for 22 of 50 published cases (44%), where always saying “no selectivity” is right for 25. Of the 25 selective cases it got 6 and had 3 backwards, and it called 9 of the other 25 selective. Where all the functionals agreed it was right for 19 of 38. On 24 further cases it got 11, as does that same guess. This tests the slabs, the energies and that rule together, and says nothing of any one energy's accuracy. The simpler comparisons of rates that are given here weren't tested themselves, and neither they nor the methods' agreement should be read as a forecast of whether or where a film grows. Each surface is one small, ideal patch, which is taken to stay as it is. A rate is that of the most reactive site that was found, however scarce, so a face with few such sites can seem as reactive as one with many. Steps, grain boundaries, dirt, later reactions, the precursor's decomposition in the gas and the growth of nuclei are left out, so a ratio of first steps' rates isn't a film's selectivity. This method's transition states missed our check against measurements: r²SCAN+rVV10 put 18 of 19, mostly of small molecules on silicon and metals, lower against the gas than experiments do, and was off by 0.38 eV on average (76% of their mean size, or 3.7 decades in a rate at 250 °C), and rev-vdW-DF2 by 0.30 eV (59%). A second check judged r²SCAN+rVV10's mean errors by pass marks that we fixed beforehand. Its measurements are mostly of small molecules, and its desorptions mostly of weakly bound ones, near 200 K. The 55 free-energy barriers to desorption from metals were 22% off, mostly too high, which passes, but is no better than guessing one value for all (rev-vdW-DF2 was 30% off, mostly too low, and misses). Without Au and Ag r²SCAN+rVV10's error is 32%, which would miss. The 31 on bare oxides and graphite were 18% off, which passes (rev-vdW-DF2 was 29% off, and misses). The 20 prefactors of desorption were 1.5 decades off, mostly too high, which only just passes, but is no better than guessing one value for all. The 16 free-energy barriers to a first reaction on metals were 26% off, mostly too low, which misses (rev-vdW-DF2 was 26% off, mostly too low, and misses). The 14 free-energy barriers to a layer's decomposition on metals were 51% off, mostly too high, which misses, and is no better than guessing one value for all (rev-vdW-DF2 was 50% off, and misses). The worst was four times too high, in a perfect layer that left its fragments no free site, and 3 more layers gave no value. The 10 chances that a precursor reacts at a collision were 4.2 decades off, too high in 8, which misses, and is no better than guessing one value for all (rev-vdW-DF2 was 4.0 decades off, too high in 8, and misses). About half of those references are our estimates from the dose that saturates a face, whereas the calculation is for its best site. The 12 chances that H₂ or CH₄ reacts at a collision with a metal were 1.6 decades off, too high in 12, which passes (rev-vdW-DF2 was 1.0 decades off, too high in 10, and passes). The 43 full layers' densities were 27% off, which misses. On metals the outcome was right for 42 of 43 molecules that react on heating, and 18 of 27 that leave whole, which misses. Another 5 of its slowest cases hadn't ended. No rate was checked for a precursor of Mo, Ru or Hf, on a native oxide, or for any precursor on a layer. The SiO₂ slab isn't in its lowest form. The values here count from the slab as it was prepared, unless they say otherwise.", "definitions": "Energies are electronic ones, in eV, with no zero-point term. A binding energy, a top and a reaction energy count from the surface and the molecule apart, and are negative where they lie lower. A reaction's top is its highest saddle, or what stands in for one, and its products may lie higher still. Its barrier is that top above the whole molecule's bound state, as it's given. No barrier was searched between that state and the gas or a path's start, so the desorption barrier is taken as the binding's size. A reaction's values are those of the site where its path was followed, and its product may lie lower at another. A table of the fastest reaction's rates takes each method's own fastest at each temperature. But on a layer each reaction's way in from the gas was followed too, and gives the top where it's the harder step. A layer's loss counts from the intact layer, with any co-reactant apart. It's that of one of the better-held molecules, so a weaker one may go sooner, and the last ones later. A method that has no value for it is given r²SCAN+rVV10's in the fates. Those and the uptakes are a freshly dosed layer's, before any co-reactant. A star marks what is bound to the surface, and ·H a molecule or ligand that has taken up a hydrogen.", "rates": {"about": "Rates are by transition-state theory, from each named method's energies on r²SCAN+rVV10's structures, with a value for each temperature. The spread is the range of the methods' logarithms. rev-vdW-DF2 and optB88-vdW are close kin, so their agreement shows little. Gases are ideal, with their translation, rigid rotation, symmetry number and spin. Calculated vibrations are r²SCAN+rVV10's harmonic ones, of the whole molecule and of the surface's light atoms that it engages. A small imaginary one counts as real, and any under 50 cm⁻¹ is raised to that. Estimated vibrations come from a rule of ours, which turns a gas's rigid motions into soft vibrations and is fitted to calculated ones, so their prefactors are only typical ones. On 919 calculated states, most of them outside that fit, it misses the free energy's thermal part by 12% on average (about 13-fold in a rate at 280 °C), and by far more with bulky ligands, so it's shifted to match a like calculated state where there is one. For a bulky precursor that is bonded or reacting on an insulator's layer, that shift instead comes from fits of ours to how tightly its structure is held, made on about 4,000 calculated states. With each face left out in turn, they miss those states' thermal part by 5% on average (about threefold in a rate at 250 °C). They're less sure in the most crowded states, and at a top that is no saddle. On a conductor's layer the same fits are used, and are less sure, since they were made on insulators. They're corrected there by half of their mean miss on the clean face, for that precursor or else for others. Every site is taken to cover 0.2 nm², to match the calculated one, to ignore its neighbours and to trap each molecule that strikes it while it's empty. Desorption follows from that by detailed balance. “At once” marks a constant over kT/h, about 10¹³ s⁻¹, where this theory fails and no spread is given. A reaction's rate is how fast an unreacted site is converted for good, if that were its only reaction. A product can fall back until its by-product leaves, or until a further step uses it up, which is assumed to take a second. Only the time that a site spends unreacted is counted, unless a reaction's note says otherwise, so a rate can exceed that step's. A reaction with no barrier, whose product lies below the bound molecule, is taken straight from the gas, with no wait as that molecule, so its rate is an upper limit. A layer's group that leaves as a molecule counts as lost only once it's in the gas. An H atom that splits off an arriving molecule on a metal is assumed not to return. The rate includes the wait for a molecule, so it can't exceed the collisions, and methods that all reach that limit may still differ on the barrier. Tunnelling, other conformers and a weakly bound molecule's free gliding are left out, so the spread isn't the whole error. These are single steps on an ideal face, and not rates of growth.", "celsius": [150, 250, 350], "pressures_Pa": {"precursor": 10, "inhibitor": 100}}, "surfaces": {"Ru(0001)": {"is": "bare Ru(0001)", "work_function_eV": {"r²SCAN+rVV10": 5.15}}, "SiO₂": {"is": "amorphous SiO₂ with 4.1 OH per nm²", "note": "This is one patch of 1.5 nm² of one glass, whose sites differ from each other and from other patches'. It has strained small rings, and hollows about 5 Å deep.", "its_form_here": "These are the values of another form of the surface, 0.02 eV below the prepared one in r²SCAN+rVV10, to which it relaxed once a molecule was taken off.", "slab's_band_edges_from_the_vacuum_eV": {"r²SCAN+rVV10": {"highest_filled": -7.92, "lowest_empty": -1.73}, "HSE06-D3(BJ)": {"highest_filled": -8.86, "lowest_empty": -1.55}}}}, "precursor_on_the_clean_surfaces": {"Ru(0001)": {"cell": "1.01 nm², 64 atoms before the gas, 3×3 k-points and 540 eV", "doubts": ["Some of these results are doubtful; see the notes after them."], "whole_molecule": {"held_by": "10 bonds between its C and the face's Ru, 3 bonds between its Ru and the face's Ru and 1 bond between its O and the face's Ru", "shortest_distances_Å": {"its C to the face's Ru": 2.0, "its Ru to the face's Ru": 2.66, "its O to the face's Ru": 2.19}, "its_most_stretched_bond": "Ru–C, by 61%", "bader_charge_of_the_bound_molecule_e": -1.39, "binding_energy_eV": {"r²SCAN+rVV10": -4.17, "rev-vdW-DF2": -3.54, "optB88-vdW": -3.2, "spread": "0.97 eV (23%)"}, "vibrations": "calculated", "desorption": {"log10_prefactor_per_second_at_250_C": 18.9, "log10_rate_constant_per_second": {"r²SCAN+rVV10": [-32.3, -22.5, -15.8], "rev-vdW-DF2": [-24.7, -16.3, -10.7], "optB88-vdW": [-20.7, -13.1, -8.0], "spread": [11.6, 9.4, 7.8]}}}, "fastest_reaction_by_r²SCAN+rVV10_at_250_C": {"equation": "Ru(tmm)(CO)₃ → C₇H₅O₃Ru* + H*, by C–H scission", "doubts": ["Its top is the highest structure on the lowest way through all that DFT's search calculated, and may be no true saddle.", "Some of these results are doubtful; see the notes after them."], "sort": "scission of one of its C–H bonds", "lengths_at_its_top_Å": {"C–H, parting": 1.57}, "bader_charge_of_the_gas's_atoms_at_its_end_e": -1.74, "reaction_energy_eV": {"r²SCAN+rVV10": -4.55, "rev-vdW-DF2": -3.88, "optB88-vdW": -3.49, "spread": "1.06 eV (23%)"}, "vibrations": "calculated", "log10_prefactor_per_second_at_250_C": 13.1, "notes_on_the_results": {"doubts": ["An approximate top stands in for its transition state, so its rate is rough."]}}, "other_reactions": [{"equation": "Ru(tmm)(CO)₃ → Ru(tmm)(CO)₂* + CO*", "doubts": ["Some of these results are doubtful; see the notes after them."], "r²SCAN+rVV10": {"reaction_energy_eV": -4.26}, "notes_on_the_results": {"doubts": ["At 250 °C its product mostly falls back.", "Its top has no imaginary vibration among the atoms that were moved, so it's very flat, or needs more of the face to move.", "Its reaction energy is that of a lower form of the product, to which no way was calculated."]}}], "notes_on_the_results": {"doubts": ["The bound molecule has a bond far longer than in the gas (Ru–C, by 61%), so it's only loosely called whole. Its binding, and the barriers that count from it, are those of a molecule that has already opened or partly come apart."]}}, "SiO₂": {"cell": "1.45 nm², 101 atoms before the gas, 1×1 k-points and 540 eV", "whole_molecule": {"held_by": "1 hydrogen bond between its O and the face's H", "shortest_distances_Å": {"its O to the face's H": 2.04}, "bader_charge_of_the_bound_molecule_e": 0.04, "binding_energy_eV": {"r²SCAN+rVV10": -0.86, "rev-vdW-DF2": -0.73, "optB88-vdW": -1.06, "HSE06-D3(BJ)": -0.93, "ωB97M-V": -0.89, "spread": "0.33 eV (38%)"}, "vibrations": "calculated", "desorption": {"log10_prefactor_per_second_at_250_C": 17.6, "log10_rate_constant_per_second": {"r²SCAN+rVV10": [8.8, 10.5, 11.6], "rev-vdW-DF2": [10.3, 11.7, 12.7], "optB88-vdW": [6.3, 8.5, 9.9], "HSE06-D3(BJ)": [7.9, 9.8, 11.0], "ωB97M-V": [8.4, 10.2, 11.4], "spread": [4.0, 3.2, 2.8]}}}, "fastest_reaction_by_r²SCAN+rVV10_at_250_C": {"equation": "O–H* + Ru(tmm)(CO)₃ → O–Ru(CO)₃(tmm·H)*", "doubts": ["Some of these results are doubtful; see the notes after them."], "sort": "addition of the face's O–H to its tmm ligand and its Ru", "lengths_at_its_top_Å": {"O–H, parting": 1.51, "H–C, forming": 1.3, "Ru–O, forming": 3.41}, "bader_charge_of_the_gas's_atoms_at_its_end_e": 0.73, "reaction_energy_eV": {"r²SCAN+rVV10": -1.23, "rev-vdW-DF2": -1.05, "optB88-vdW": -1.39, "HSE06-D3(BJ)": -1.19, "ωB97M-V": -1.33, "spread": "0.34 eV (28%)"}, "vibrations": "calculated", "log10_prefactor_per_second_at_250_C": 12.0, "notes_on_the_results": {"doubts": ["By r²SCAN+rVV10 at 250 °C its product mostly falls back, so its rate rests on the assumed further step, and would be higher if that is quicker.", "Its reaction energy is that of a lower form of the product, to which no way was calculated."]}}, "other_reactions": [{"equation": "Ru(tmm)(CO)₃ → Ru(tmm)(CO)₂* + CO", "doubts": ["Some of these results are doubtful; see the notes after them."], "r²SCAN+rVV10": {"reaction_energy_with_the_by_product_in_the_gas_eV": 0.93}, "notes_on_the_results": {"doubts": ["Its saddle is very loose, or another motion's."]}}]}}, "inhibitor_on_the_clean_surfaces": {"Ru(0001)": {"cell": "1.01 nm², 64 atoms before the gas, 3×3 k-points and 540 eV", "doubts": ["Some of these results are doubtful; see the notes after them."], "whole_molecule": {"held_by": "1 bond between its N and the face's Ru and 1 bond between its O and the face's Ru", "shortest_distances_Å": {"its N to the face's Ru": 2.25, "its O to the face's Ru": 2.33}, "bader_charge_of_the_bound_molecule_e": -0.05, "binding_energy_eV": {"r²SCAN+rVV10": -2.63, "rev-vdW-DF2": -2.12, "optB88-vdW": -2.25, "spread": "0.51 eV (19%)"}, "vibrations": "calculated", "desorption": {"log10_prefactor_per_second_at_250_C": 20.6, "log10_rate_constant_per_second": {"r²SCAN+rVV10": [-10.8, -4.7, -0.7], "rev-vdW-DF2": [-4.7, 0.2, 3.4], "optB88-vdW": [-6.2, -1.0, 2.4], "spread": [6.1, 4.9, 4.1]}}}, "fastest_reaction_by_r²SCAN+rVV10_at_250_C": {"equation": "APTES → C₉H₂₂NO₃Si* + H*, by C–H scission", "doubts": ["Some of these results are doubtful; see the notes after them."], "sort": "scission of one of its C–H bonds", "lengths_at_its_top_Å": {"C–H, parting": 1.43}, "bader_charge_of_the_gas's_atoms_at_its_end_e": -0.65, "reaction_energy_eV": {"r²SCAN+rVV10": -3.3, "rev-vdW-DF2": -2.68, "optB88-vdW": -2.67, "spread": "0.63 eV (19%)"}, "vibrations": "calculated and estimated", "log10_prefactor_per_second_at_250_C": 12.6, "notes_on_the_results": {"doubts": ["On its path the molecule comes near its periodic image, so the values include that contact.", "Its reaction energy is that of a lower form of the product, to which no way was calculated."]}}, "other_reactions": [{"equation": "APTES → Si(OEt)₂(C₃H₈N)* + OEt*", "doubts": ["Some of these results are doubtful; see the notes after them."], "r²SCAN+rVV10": {"reaction_energy_eV": -3.08}, "notes_on_the_results": {"doubts": ["On its path the molecule comes near its periodic image, so the values include that contact."]}}], "notes_on_the_results": {"doubts": ["The bound molecule comes within 2.4 Å of its periodic image, so its energy includes that contact."]}}, "SiO₂": {"cell": "1.45 nm², 101 atoms before the gas, 1×1 k-points and 540 eV", "whole_molecule": {"held_by": "2 hydrogen bonds between its O and the face's H", "shortest_distances_Å": {"its O to the face's H": 1.65}, "its_most_stretched_bond": "Si–O, by 6%", "bader_charge_of_the_bound_molecule_e": 0.1, "binding_energy_eV": {"r²SCAN+rVV10": -1.75, "rev-vdW-DF2": -1.67, "optB88-vdW": -2.03, "HSE06-D3(BJ)": -1.82, "ωB97M-V": -1.76, "spread": "0.36 eV (21%)"}, "vibrations": "calculated", "desorption": {"log10_prefactor_per_second_at_250_C": 21.6, "log10_rate_constant_per_second": {"r²SCAN+rVV10": [1.9, 5.7, 8.2], "rev-vdW-DF2": [2.9, 6.5, 8.9], "optB88-vdW": [-1.4, 3.0, 6.0], "HSE06-D3(BJ)": [1.1, 5.1, 7.7], "ωB97M-V": [1.7, 5.6, 8.1], "spread": [4.3, 3.5, 2.9]}}}, "fastest_reaction_by_r²SCAN+rVV10_at_250_C": {"equation": "APTES → SiC₉H₂₃NO₃(H)*, with what it took from the face in brackets", "doubts": ["Some of these results are doubtful; see the notes after them."], "sort": "a reaction in which the face's O–H bond parts", "bader_charge_of_the_gas's_atoms_at_its_end_e": 0.31, "reaction_energy_eV": {"r²SCAN+rVV10": -1.96, "rev-vdW-DF2": -1.92, "optB88-vdW": -2.27, "HSE06-D3(BJ)": -2.03, "ωB97M-V": -1.87, "spread": "0.40 eV (20%)"}, "vibrations": "calculated", "notes_on_the_results": {"doubts": ["No barrier was found on the path to its product. By r²SCAN+rVV10 at 250 °C its product mostly falls back, so its rate rests on the assumed further step, and would be higher if that is quicker."]}}, "other_reactions": [{"equation": "O–H* + APTES → O–Si(OEt)₂(C₃H₈N)* + EtOH", "doubts": ["Some of these results are doubtful; see the notes after them."], "r²SCAN+rVV10": {"reaction_energy_with_the_by_product_in_the_gas_eV": -1.0}, "notes_on_the_results": {"doubts": ["Another proposed path, which might be lower, came to nothing in DFT."]}}, {"equation": "APTES → C₉H₂₂NO₃Si* + H*, by N–H scission, opening one of the face's Si–O bonds", "r²SCAN+rVV10": {"reaction_energy_eV": -1.4}, "notes_on_the_results": {"doubts": ["At 250 °C its product mostly falls back.", "A path with a saddle 0.19 eV lower was passed over, for its poorer product or its other stages."]}}, {"equation": "OH* + APTES → C₉H₂₂NO₃Si* + H₂O", "doubts": ["Some of these results are doubtful; see the notes after them."], "r²SCAN+rVV10": {"reaction_energy_with_the_by_product_in_the_gas_eV": -0.18}, "notes_on_the_results": {"doubts": ["Another proposed path, which might be lower, came to nothing in DFT."]}}]}}, "inhibitor_layers": {"Ru(0001)": {"form": "a layer of SiC₉H₂₂NO₃ from APTES, held by C–Ru, N–Ru and O–Ru bonds (APTES → SiC₉H₂₂NO₃* + ½ H₂)", "molecules_in_the_cell": 2, "molecules_per_nm2": 1.3, "height_Å": 7.2, "bonds_to_the_face": {"N–Ru": {"for_each_molecule": 1.0, "mean_Å": 2.19}, "C–Ru": {"for_each_molecule": 1.0, "mean_Å": 2.17}, "O–Ru": {"for_each_molecule": 2.0, "mean_Å": 2.31}}, "share_of_the_face_hidden_from_above": 0.79, "widest_opening_from_above_Å": 3.0, "widest_opening_with_one_missing_Å": 6.9, "energy_of_adding_the_first_eV": {"r²SCAN+rVV10": -2.96, "rev-vdW-DF2": -2.45, "optB88-vdW": -2.49, "spread": "0.51 eV (17%)"}, "loss_by_heat": {"equation": "C₉H₂₂NO₃Si* → C₉H₂₁NO₃Si + H*", "doubts": ["Some of these results are doubtful; see the notes after them."], "note": "In r²SCAN+rVV10 its top is crossed far faster than this, and the rate is set by the escape of what leaves.", "reaction_energy_with_the_by_product_adsorbed_eV": {"r²SCAN+rVV10": -0.35, "rev-vdW-DF2": -0.32, "optB88-vdW": -0.22, "spread": "0.13 eV (37%)"}, "reaction_energy_with_the_by_product_in_the_gas_eV": {"r²SCAN+rVV10": 3.29, "rev-vdW-DF2": 2.78, "optB88-vdW": 2.98, "spread": "0.51 eV (16%)"}, "vibrations": "calculated", "log10_rate_per_molecule_per_second": {"r²SCAN+rVV10": [-20.2, -12.0, -6.4], "rev-vdW-DF2": [-13.8, -6.8, -2.1], "optB88-vdW": [-15.0, -7.7, -2.9], "spread": [6.4, 5.2, 4.3]}, "notes_on_the_results": {"doubts": ["The layer is crowded, in that its weakest molecule gains 0.7 eV less than a lone one in r²SCAN+rVV10. Any one molecule's loss can relieve that, so a fast loss may only thin the layer.", "Its molecules also rest on the face by a fully bonded N, O or S. Scissions at that atom weren't searched, so the layer may go far sooner than this."]}}}, "SiO₂": {"form": "a layer of SiC₇H₁₈NO₂ from APTES, held by Si–O bonds, in place of some of the face's H (APTES + H* → SiC₇H₁₈NO₂* + C₂H₆O)", "molecules_in_the_cell": 2, "molecules_per_nm2": 1.4, "height_Å": 4.1, "bonds_to_the_face": {"Si–O": {"for_each_molecule": 1.0, "mean_Å": 1.64}}, "hydrogen_bonds": {"the face's O–H to its N": {"for_each_molecule": 1.0, "mean_Å": 1.63}, "its N–H to the face's O": {"for_each_molecule": 0.5, "mean_Å": 2.28}}, "share_of_the_face_hidden_from_above": 0.75, "widest_opening_from_above_Å": 3.0, "widest_opening_with_one_missing_Å": 7.3, "face's_protons_left_in_the_cell": {"O–H": 4}, "energy_of_adding_the_first_eV": {"r²SCAN+rVV10": -1.39, "rev-vdW-DF2": -1.34, "optB88-vdW": -1.57, "HSE06-D3(BJ)": -1.52, "ωB97M-V": -1.33, "spread": "0.24 eV (17%)"}, "loss_by_heat": {"equation": "C₇H₁₈NO₂Si* + H* → C₃H₉N + C₄H₁₀O₂Si*", "doubts": ["Some of these results are doubtful; see the notes after them."], "reaction_energy_with_the_by_product_in_the_gas_eV": {"r²SCAN+rVV10": 1.24, "rev-vdW-DF2": 1.15, "optB88-vdW": 1.38, "HSE06-D3(BJ)": 1.16, "ωB97M-V": 1.26, "spread": "0.23 eV (19%)"}, "vibrations": "calculated", "log10_rate_per_molecule_per_second": {"r²SCAN+rVV10": [-15.1, -9.5, -5.7], "rev-vdW-DF2": [-14.2, -8.8, -5.2], "optB88-vdW": [-15.2, -9.6, -5.8], "HSE06-D3(BJ)": [-15.6, -9.9, -6.1], "ωB97M-V": [-17.1, -11.2, -7.1], "spread": [2.9, 2.4, 1.9]}, "notes_on_the_results": {"doubts": ["A stretch of its way has no located saddle, and a higher one may lie there.", "One of its bonds parts where no saddle was located, so its saddle is that of another stage."]}}}}, "precursor_on_a_full_layer": {"Ru(0001)": {"cell": "1.57 nm², with 172 atoms in the slab and its layer, 2×2 k-points and a cutoff of 540 eV", "whole_molecule": {"held_by": "no bond or hydrogen bond, going by distances", "shortest_distances_Å": {"its O to an inhibitor's H": 2.55}, "height_of_its_Ru_above_the_undisturbed_layer's_highest_heavy_atom_Å": -0.2, "bader_charge_of_the_bound_molecule_e": -0.04, "binding_energy_eV": {"r²SCAN+rVV10": -0.61, "rev-vdW-DF2": -0.48, "optB88-vdW": -0.74, "spread": "0.26 eV (43%)"}, "vibrations": "estimated", "desorption": {"log10_prefactor_per_second_at_250_C": 17.6, "log10_rate_constant_per_second": {"r²SCAN+rVV10": [11.6, 12.7, "at once"], "rev-vdW-DF2": ["at once", "at once", "at once"], "optB88-vdW": [10.0, 11.5, 12.4]}}}, "fastest_reaction_by_r²SCAN+rVV10_at_250_C": {"equation": "Ru(tmm)(CO)₃ → C₇H₅O₃Ru* + H*, by C–H scission", "doubts": ["Some of these results are doubtful; see the notes after them."], "sort": "scission of one of its C–H bonds", "lengths_at_its_top_Å": {"C–H, parting": 1.51}, "vibrations": "estimated", "log10_prefactor_per_second_at_250_C": 11.7, "notes_on_the_results": {"doubts": ["By r²SCAN+rVV10 at 250 °C its H could return within a second, so its rate holds only if that H is carried off."]}}, "notes_on_the_results": {"doubts": ["The whole precursor binds more strongly once it has entered between the inhibitors, which is listed as a reaction."]}}, "SiO₂": {"cell": "1.45 nm², with 157 atoms in the slab and its layer, 1×1 k-points and a cutoff of 540 eV", "whole_molecule": {"held_by": "no bond or hydrogen bond, going by distances", "shortest_distances_Å": {"its H to the face's O": 2.33}, "height_of_its_Ru_above_the_undisturbed_layer's_highest_heavy_atom_Å": 0.7, "bader_charge_of_the_bound_molecule_e": -0.01, "binding_energy_eV": {"r²SCAN+rVV10": -0.64, "rev-vdW-DF2": -0.54, "optB88-vdW": -0.83, "HSE06-D3(BJ)": -0.64, "ωB97M-V": -0.67, "spread": "0.29 eV (45%)"}, "vibrations": "estimated", "desorption": {"log10_prefactor_per_second_at_250_C": 17.6, "log10_rate_constant_per_second": {"r²SCAN+rVV10": [11.3, 12.5, "at once"], "rev-vdW-DF2": [12.4, "at once", "at once"], "optB88-vdW": [9.0, 10.7, 11.8], "HSE06-D3(BJ)": [11.3, 12.5, "at once"], "ωB97M-V": [10.9, 12.2, 13.1], "spread": [3.4, null, null]}}}, "fastest_reaction_by_r²SCAN+rVV10_at_250_C": {"equation": "[C₇H₁₈NO₂Si]* + Ru(tmm)(CO)₃ → [C₇H₁₈NO₂Si]Ru(tmm)(CO)₂* + CO, where the inhibitor's group is in square brackets", "doubts": ["Its by-product was started where a simple model of dispersion holds it well, so it may bind more strongly elsewhere on the surface.", "Some of these results are doubtful; see the notes after them."], "sort": "an attack at a lone pair of the inhibitor's N", "lengths_at_its_top_Å": {"Ru–C, parting": 2.48, "Ru–N, forming": 2.87}, "reaction_energy_with_the_by_product_in_the_gas_eV": {"r²SCAN+rVV10": 0.3, "rev-vdW-DF2": 0.3, "optB88-vdW": 0.05, "HSE06-D3(BJ)": 0.23, "ωB97M-V": 0.05, "spread": "0.25 eV (83%)"}, "desorption_barrier_of_the_by_product_eV": {"r²SCAN+rVV10": 0.2, "rev-vdW-DF2": 0.16, "optB88-vdW": 0.26, "HSE06-D3(BJ)": 0.2, "ωB97M-V": 0.21, "spread": "0.10 eV (50%)"}, "vibrations": "estimated", "log10_prefactor_per_second_at_250_C": 12.5, "notes_on_the_results": {"doubts": ["Its saddle wasn't followed down to the reactants and the products.", "Other bonds changed too, or an inhibitor was pushed up, and the energies include that."]}}, "other_reactions": [{"equation": "O–H* + Ru(tmm)(CO)₃ → O–Ru(CO)₃(tmm·H)*", "doubts": ["Some of these results are doubtful; see the notes after them."], "notes_on_the_results": {"doubts": ["At 250 °C its product mostly falls back.", "Its saddle wasn't followed down to the reactants and the products."]}}]}}, "precursor_on_a_layer_with_one_molecule_missing": {"Ru(0001)": {"cell": "1.57 nm², with 136 atoms in the slab and its layer, 2×2 k-points and a cutoff of 540 eV", "not_searched": ["No further reaction was searched, since in the learned potential the precursor reacts freely with the face itself."], "whole_molecule": {"held_by": "bonding of its C to the face's Ru", "shortest_distances_Å": {"its C to the face's Ru": 2.43}, "height_of_its_Ru_above_the_undisturbed_layer's_highest_heavy_atom_Å": -2.3, "bader_charge_of_the_bound_molecule_e": -0.25, "binding_energy_eV": {"r²SCAN+rVV10": -1.14, "rev-vdW-DF2": -0.84, "optB88-vdW": -0.89, "spread": "0.30 eV (26%)"}, "vibrations": "estimated", "desorption": {"log10_prefactor_per_second_at_250_C": 17.7, "log10_rate_constant_per_second": {"r²SCAN+rVV10": [4.3, 6.8, 8.6], "rev-vdW-DF2": [7.9, 9.8, 11.0], "optB88-vdW": [7.3, 9.3, 10.6], "spread": [3.6, 3.0, 2.4]}}}, "other_reactions": [{"equation": "Ru(tmm)(CO)₃ → its products* (Ru–C parted)", "doubts": ["Some of these results are doubtful; see the notes after them."], "r²SCAN+rVV10": {"reaction_energy_eV": -4.07}, "notes_on_the_results": {"doubts": ["No barrier was found.", "That nothing hinders its way from the gas is the learned potential's finding alone."]}}]}, "SiO₂": {"cell": "1.45 nm², with 129 atoms in the slab and its layer, 1×1 k-points and a cutoff of 540 eV", "whole_molecule": {"held_by": "no bond or hydrogen bond, going by distances", "shortest_distances_Å": {"its Ru to the face's H": 2.78}, "height_of_its_Ru_above_the_undisturbed_layer's_highest_heavy_atom_Å": -0.8, "bader_charge_of_the_bound_molecule_e": 0.03, "binding_energy_eV": {"r²SCAN+rVV10": -0.79, "rev-vdW-DF2": -0.71, "optB88-vdW": -0.98, "HSE06-D3(BJ)": -0.88, "ωB97M-V": -0.8, "spread": "0.27 eV (34%)"}, "vibrations": "estimated", "desorption": {"log10_prefactor_per_second_at_250_C": 17.6, "log10_rate_constant_per_second": {"r²SCAN+rVV10": [9.5, 11.1, 12.1], "rev-vdW-DF2": [10.5, 11.8, 12.7], "optB88-vdW": [7.2, 9.2, 10.5], "HSE06-D3(BJ)": [8.4, 10.2, 11.3], "ωB97M-V": [9.4, 10.9, 12.0], "spread": [3.3, 2.6, 2.2]}}}, "other_reactions": [{"equation": "Ru(tmm)(CO)₃ → Ru(tmm)(CO)₂* + CO", "r²SCAN+rVV10": {"reaction_energy_with_the_by_product_in_the_gas_eV": 1.08}}, {"equation": "[C₇H₁₈NO₂Si]* + Ru(tmm)(CO)₃ → [C₇H₁₈NO₂Si]Ru(tmm)(CO)₂* + CO, where the inhibitor's group is in square brackets", "doubts": ["Some of these results are doubtful; see the notes after them."], "r²SCAN+rVV10": {"reaction_energy_with_the_by_product_in_the_gas_eV": 0.72}, "notes_on_the_results": {"doubts": ["Its saddle wasn't followed down to the reactants and the products."]}}]}}, "comparison": {"about": "These are calculated steps on ideal slabs, and no forecast of whether or where a film grows, even where the methods agree. A rule that we built on such steps called 22 of 50 published cases of selective deposition rightly (44%), where always saying “no selectivity” gets 25. What follows comes from the same states as the rates above. The precursor's uptake is how often an empty site gains it for at least a second. Where the bound molecule stays that long, every collision is assumed to count, less any that a calculated saddle before that state turns back. Otherwise it's the collisions times the chance of its likeliest reaction that leaves its central atom there. It has a range where a product can fall back or carry that atom off, or where the whole molecule, if it ignored its neighbours, would fill most sites but leaves within a second, as the further step that uses that state up takes a second or no time. Where r²SCAN+rVV10 has a by-product leave within that second, its calculated exit is the further step, and gives no range. By our own criterion the inhibitor stays where a lone molecule takes the layer's form within 100 s at 100 Pa, and then can't return to the gas within a second. A form that loses an H to a metal, or an acidic one to a bare metallic nitride's N or a metal's adsorbed O (whose hop to the metal is assumed), stays instead unless it's over 0.2 eV uphill in free energy, with that H adsorbed or gone as H₂ at 0.1 Pa, and always where we lack the H's energy. The layer is then taken to be complete, unless heat removes one of its molecules, or takes one over the top of a scission on a metal (other than a β hydrogen's), within a second, which may only thin it, and the precursor then has no rate. Nor has it where a form that wouldn't last crosses such a top, or loses one of two fragments other than H, sooner than it returns to the gas. Otherwise, where no form stays the surface is taken to be clean, though a few molecules may still break there, and where only another form does, whose layer wasn't calculated, the precursor has no rate. A layer is full by our own cut-off on what a further molecule gains, and a missing molecule's site is as it was before the inhibitor came. Further bonds, cross-links and reactions of a molecule's leftover ligands are left out, and only a few sorts of loss were searched. A form that has given off a by-product is assumed not to return, though on a hydroxylated oxide it might, by taking a neighbouring OH's proton.", "the_inhibitor's_fate": {"Ru(0001)": {"note": "These leave out a possible way of decomposing, which wasn't searched.", "r²SCAN+rVV10": ["stays but loses a further H", "stays but loses a further H", "stays but loses a further H"], "rev-vdW-DF2": ["stays but loses a further H", "stays but loses a further H", "stays but loses a further H"], "optB88-vdW": ["stays but loses a further H", "stays but loses a further H", "stays but loses a further H"]}, "SiO₂": {"r²SCAN+rVV10": ["stays", "stays", "stays"], "rev-vdW-DF2": ["stays", "stays", "stays"], "optB88-vdW": ["stays in another form", "stays", "stays"], "HSE06-D3(BJ)": ["stays in another form", "stays", "stays"], "ωB97M-V": ["reacts too slowly to stay", "stays", "stays"]}}, "log10_of_the_precursor's_uptake_on_Ru(0001)_over_that_on_SiO₂": {"without the inhibitor": {"r²SCAN+rVV10": [7.6, 8.0, "7.0 to 9.6"], "rev-vdW-DF2": [8.5, "7.9 to 9.6", "7.5 to 11.0"], "optB88-vdW": [4.5, "4.7 to 6.4", "4.8 to 8.3"], "spread": [4.0, 3.3, 2.7]}}, "at_250_C": {"the inhibitor": "By r²SCAN+rVV10, on Ru(0001) the inhibitor stays but loses a further H, and on SiO₂ it stays. On Ru(0001) the layer may decompose far sooner than calculated, by a scission that wasn't searched. On Ru(0001) a molecule of the layer loses a β hydrogen to the metal in about 10^-10 s and stays in that form, which the uptakes leave out. On Ru(0001) each of its molecules keeps a reactive group on its Si, whose further reactions are left out. On Ru(0001) no rate is given for the layer's loss by H₂. On SiO₂ each of its molecules keeps a reactive group on its Si, whose further reactions are left out. On SiO₂ no rate is given for the layer's loss by H₂. The film's own surface is like Ru(0001), so in this model further doses of the inhibitor would fare on the film as they do there.", "without the inhibitor": "By r²SCAN+rVV10, on Ru(0001) the precursor binds by 4.2 eV and stays, and is assumed to be taken up at every collision, which is an upper limit, as any barrier on its way in is left out. On Ru(0001) its bound state already has a bond far longer than in the gas, and so is partly reacted. On SiO₂ the precursor is taken up by reacting (O–H* + Ru(tmm)(CO)₃ → O–Ru(CO)₃(tmm·H)*), at about 10^-4 s⁻¹. Its calculated uptake is at least tenfold faster on Ru(0001) by all 3 methods."}}}